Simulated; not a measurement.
{"formula": "ZrVO4F", "space_group": "C2/m", "property": "lattice thermal conductivity", "of": {"temperature_K": 600}, "method": {"name": "the phonons' Boltzmann equation with three-phonon, four-phonon and isotope scattering, and wave-like tunnelling between branches, on forces from r²SCAN", "program": "The DFT code, phono3py 4.13 and FourPhonon 1.3, with our own scripts for the force constants", "known_error": "In our tests near 300 K, some in PBEsol, crystals that were too anharmonic for this method or had imaginary modes came out at 0.3 to 4 times the measured value."}, "notes": ["The crystal is taken as perfectly ordered, and any mixing of its elements on one kind of site, as in a solid solution, would usually lower the conductivity, and greatly if their masses differ widely.", "An element's sites are numbered in the order in which the structure lists them.", "Wavevectors q are in the reciprocal axes of the conventional cell.", "The remaining notes are on the crystal's structure and ground state.", "In our tests on thirteen oxides of pentavalent V, the gap in r²SCAN was from 13% narrower than the measured one to 30% wider, and more often wider."], "caution": "Some of these results are doubtful; see the notes after them.", "values": {"conductivity_W_per_m_K": null}, "structure": {"cell": {"a": 9.01, "b": 6.784, "c": 6.507, "beta": 108.56}, "sites": [["Zr", "4i", 0.2148, 0, 0.1036], ["V", "4i", 0.3476, 0, 0.71], ["O", "4i", 0.252, 0, 0.4448], ["O", "4i", 0.4578, 0, 0.2356], ["O", "8j", 0.2061, 0.3087, 0.1509], ["F", "4i", 0.0165, 0, 0.8296]], "relaxed_in": "r²SCAN", "starting_structure": "a calculated one from the Alexandria database"}, "ground_state": {"method": "r²SCAN", "program": "dft", "energy_above_hull_meV_per_atom": 0, "magnetic_order": "none"}, "notes_on_the_results": {"notes": ["The conductivity isn't settled, since at 600 K the calculated widths of its phonons are on average 11.1% of their frequencies, and we trust this perturbation theory only up to 8%. Without four-phonon scattering, whose calculated rates are unsure once they are so high, the mean width would be 6.9%. The fitted force constants give no imaginary phonon.", "The solution itself came to 1.86 W/(m K), as a mean over directions. That and the figures below may be far off, and count as no values. In our tests, crystals that were too anharmonic mostly came out at 0.4 to 0.9 times their measured conductivities, but CuI at 4 times. The force constants were fitted to the forces in 100 randomly displaced supercells, with Born charges found by perturbation theory with r²SCAN.", "By direction, the solution came to 1.98 W/(m K) along a, 1.50 along b and 2.06 along c, and its principal values are 1.50, 1.96 and 2.12. The lowest lies along b.", "The heat capacity is 2.80 MJ/(m³ K). In displacements as large as classical thermal motion's, the cubic forces are 19% of the harmonic ones. The strongest bonds set that figure, which says little of a loosely held atom. Over all the modes, most of which carry little heat, the phonons' widths are on average 11.1% of their frequencies, and would be 6.9% without four-phonon scattering. Four-phonon collisions make 31% of the scattering of those that carry the heat.", "Half of the heat is carried by phonons below 103 cm⁻¹, and nine tenths below 795, in a spectrum that reaches 1061 and whose widest gap runs from 533 to 710. Half is carried by free paths of over 1.3 nm, in modes that hold 2.9% of the heat capacity. Half is carried by phonons that are faster than 2.9 km/s, and half by those that live longer than 0.40 ps. These medians follow whichever modes still carry the heat, so more scattering can raise them.", "By frequency, in steps of 100 cm⁻¹ from zero, the shares of the heat are 49, 19, 8, 8, 2, 0, 0, 4 and 5%, with 4% above 900. By branch, counted from the lowest at each wavevector, the first 6 carry 16, 26, 7, 3, 3 and 3%, and the other 36 together 42%.", "These are the 8 modes with the largest shares of the heat on this mesh of 630 wavevectors, each with its number of equivalent wavevectors, its frequency, speed and lifetime, and their joint share: branch 2 at q = (0, 1/7, 1/9), ×4, 42 cm⁻¹, 5.2 km/s, 5.1 ps, 3.1%; branch 2 at q = (1/5, 0, 0), ×2, 29 cm⁻¹, 3.7 km/s, 13 ps, 2.7%; branch 2 at q = (0, 0, 1/9), ×2, 23 cm⁻¹, 3.8 km/s, 14 ps, 2.3%; branch 3 at q = (0, 0, 1/9), ×2, 44 cm⁻¹, 7.3 km/s, 2.7 ps, 1.6%; branch 2 at q = (1/5, 0, −1/9), ×2, 32 cm⁻¹, 4.1 km/s, 6.1 ps, 1.4%; branch 2 at q = (1/5, 1/7, 0), ×4, 50 cm⁻¹, 4.6 km/s, 2.8 ps, 1.4%; branch 3 at q = (0, 1/7, 0), ×2, 55 cm⁻¹, 7.1 km/s, 1.8 ps, 1.2%; branch 2 at q = (0, 1/7, 0), ×2, 20 cm⁻¹, 2.8 km/s, 10 ps, 1.1%. The modes nearest Γ also stand for the longer waves that the mesh misses, so their shares, and those of the lowest frequencies, depend on the mesh. The four-phonon rates are sampled at random, so the lifetime and share of a mode that is scattered mostly that way can be far off.", "It would be 35% higher without four-phonon scattering, the same with one isotope of each element, and the same by relaxation times, which treat every collision as resisting the flow. Tunnelling between modes gives 48% of it, or 0.90 W/(m K), which is left out of the shares of the heat above. Our own correction for the longest sound waves, which phono3py's mesh samples poorly, gives 5% of the conductivity. In grains of 100 nm, whose walls scatter every phonon, it is 1.80 W/(m K), or 97% as much. That includes 0.90 W/(m K) of tunnelling, which was calculated again with the walls' scattering added to the modes' widths. Of the heat in those grains, tunnelling aside, half is carried below 116 cm⁻¹ and nine tenths below 800, and the lowest three branches carry 45%. With tunnelling, the conductivity within such a grain is 1.91 W/(m K) along a, 1.47 along b and 1.99 along c. Tunnelling isn't calculated again for the mean values without four-phonon scattering and with one isotope of each element, but is held at 0.90 W/(m K).", "By the fitted force constants, the lowest optical mode at Γ is 73 cm⁻¹, with 75% of its kinetic energy on O (37% on O2 and 36% on O3) and 21% on F; and the lowest mode of the waves that double the cell, at q = (0, 0, 1/2), is 57 cm⁻¹, moving the atoms mostly along b, with 57% of its kinetic energy on O (35% on O2 and 21% on O3), 25% on Zr and 18% on V. A mode can be low because its atoms are heavy, so these shares needn't show which atom is held most loosely.", "At 600 K its phonons are strongly damped. Heat then also shifts their frequencies, which is left out, and can change the value by a third or more.", "A separate calculation of its harmonic spectrum, by frozen waves, found no imaginary mode at its own wavevectors."]}, "run_times": {"this_property": ["Drawing of randomly displaced supercells: 2 s on 4 vCPUs (AMD EPYC).", "r²SCAN single point, 72 runs: from 6 s (70 atoms, 4 k-points) to 20 s (70 atoms, 2×2×2 k-mesh) on 16 vCPUs, summing to 14 min.", "r²SCAN single point, 32 runs: from 10 s (42 atoms, 4 k-points) to 26 s (56 atoms, 6 k-points) on 4 vCPUs (AMD EPYC), summing to 10 min.", "r²SCAN DFPT permittivity and Born charges with their ground state (14 atoms, 48 k-points, further k-points of its own for the field's response): 14 s on 16 vCPUs (AMD EPYC).", "phono3py and FourPhonon, phonon Boltzmann transport with three-phonon scattering and randomly sampled four-phonon processes, after a fit of force constants to given forces (14 atoms, 630 three-phonon q-points): 5.8 min on 16 vCPUs (Intel Xeon).", "Together these used 5.9 vCPU-hours."]}}